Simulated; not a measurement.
{"formula": "LiTaO3", "space_group": "R3c", "property": "Seebeck coefficient against doping and temperature", "of": {"carriers": "holes"}, "method": {"name": "Boltzmann equation at a constant relaxation time, on r²SCAN's bands with spin–orbit coupling", "program": "The DFT code and BoltzTraP2 26.3.1", "known_error": "In our only tests with gaps over 1 eV in r²SCAN, on three oxides and TiCoSb, whose gaps reach 2.2 eV, it fell short of all 14 measured coefficients, typically by a third."}, "notes": ["BoltzTraP2 interpolated the bands from 256 k-points that symmetry leaves distinct, and misses further points near the edges by about 1 meV.", "Each mass is that of one parabolic band with as many holes and the same conductivity or Seebeck coefficient.", "The values without an axis are for grains of all orientations side by side.", "While one sign of carrier conducts, the coefficient depends on how the relaxation time changes with energy, and not on its length. The second set of values has scattering in proportion to the density of states, which in doped crystals missed measurements by more, nearly always falling short, and sometimes had the wrong sign.", "Doping only moves the Fermi level in the static crystal's bands, which is crude at 10²¹ per cm³. Phonon drag and polarons are left out, and whether the crystal can be so doped or so heated isn't calculated.", "The remaining notes are on the crystal's structure and ground state.", "In a wide-gap oxide of Ti, V, Nb, Ta, Mo or W, the gap in r²SCAN is typically 0 to 15% below the measured edge of absorption, by our tests.", "With spin–orbit coupling a gap in r²SCAN is usually too narrow, so it needn't be nearer the real one than the gap without."], "caution": "Some of these results are doubtful; see the notes after them.", "structure": {"cell": {"a": 5.137, "c": 13.801}, "sites": [["Li", "6a", 0, 0, 0], ["Ta", "6a", 0, 0, 0.2169], ["O", "18b", 0.0472, 0.3437, 0.2857]], "relaxed_in": "r²SCAN", "starting_structure": "a measured one from the Crystallography Open Database"}, "values": {"net_doping_per_cm3": [1e+18, 1e+19, 1e+20, 1e+21], "seebeck_coefficient_microvolt_per_K": {"300 K": [744, 546, 352, 181], "600 K": [851, 652, 455, 262], "900 K": [901, 703, 505, 309]}, "seebeck_coefficient_with_scattering_by_density_of_states_microvolt_per_K": {"300 K": [635, 437, 242, 78], "600 K": [762, 564, 367, 181], "900 K": [835, 637, 439, 247]}, "seebeck_coefficient_by_axis_microvolt_per_K": {"a": {"300 K": [736, 538, 344, 172], "600 K": [844, 645, 448, 255], "900 K": [895, 697, 499, 303]}, "c": {"300 K": [761, 563, 370, 202], "600 K": [864, 666, 468, 274], "900 K": [912, 714, 516, 319]}}, "conductivity_over_relaxation_time_1e18_per_ohm_m_s": {"300 K": [0.0086, 0.086, 0.84, 7.4], "600 K": [0.0058, 0.058, 0.58, 5.5], "900 K": [0.0046, 0.046, 0.46, 4.4]}, "conductivity_over_relaxation_time_by_axis_1e18_per_ohm_m_s": {"a": {"300 K": [0.009, 0.09, 0.88, 7.5], "600 K": [0.0057, 0.057, 0.57, 5.3], "900 K": [0.0044, 0.044, 0.43, 4.2]}, "c": {"300 K": [0.0077, 0.077, 0.76, 7.0], "600 K": [0.006, 0.06, 0.59, 5.8], "900 K": [0.005, 0.05, 0.5, 4.8]}}, "fermi_level_below_the_valence_band_top_eV": {"300 K": [-0.15, -0.09, -0.03, 0.04], "600 K": [-0.38, -0.26, -0.14, -0.02], "900 K": [-0.64, -0.46, -0.28, -0.09]}, "conductivity_mass_in_electron_masses": {"300 K": [3.3, 3.3, 3.3, 3.8], "600 K": [4.9, 4.9, 4.9, 5.2], "900 K": [6.2, 6.2, 6.2, 6.4]}, "seebeck_mass_in_electron_masses": {"300 K": [6.9, 7.0, 7.1, 8.1], "600 K": [7.9, 8.0, 8.0, 8.0], "900 K": [7.8, 7.9, 7.9, 7.9]}, "highest_power_factor_over_relaxation_time_1e10_W_per_m_K2_s": {"300 K": 24, "600 K": 37, "900 K": 42}, "doping_at_that_power_factor_per_cm3": {"300 K": 1e+21, "600 K": 1e+21, "900 K": 1e+21}, "seebeck_coefficient_at_that_power_factor_microvolt_per_K": {"300 K": 181, "600 K": 262, "900 K": 309}, "gap_of_these_bands_eV": 4.24}, "ground_state": {"method": "r²SCAN", "program": "dft", "energy_above_hull_meV_per_atom": 0, "magnetic_order": "none"}, "notes_on_the_results": {"notes": ["The bands have a gap of 4.24 eV, against a gap of 4.36 eV without spin–orbit coupling.", "Within 0.3 eV of their top, the valence bands have maxima at a point near k = (0, 0, 0.46) (2 valleys), at a point near k = (0, 0, 0.46) (2 valleys, 0.04 eV lower), at a point near k = (0.18, 0.18, 0) (6 valleys, 0.06 eV lower) and at the zone-boundary point k = (0, 0, 1.5) (one valley, with one spin, 0.29 eV lower). Here k is in the reciprocal axes of the conventional cell. Valleys with a barrier of under 15 meV between them count as one. Where the coupling parts the spins, a valley that is named for a point may lie beside it.", "The highest power factor is sought among the dopings of 10¹⁷ to 10²¹ per cm³ that give the coefficient the carriers' own sign, and leave the Fermi level within 0.5 eV of the gap. At 300, 600 and 900 K it is still rising at one of those limits.", "The remaining notes are on the crystal's structure and ground state.", "Learned potentials relaxed some other structures of this formula and put them higher, and DFT didn't calculate them, so one may still be lower."]}, "run_times": {"this_property": ["r²SCAN+SOC single point with band energies, 3 runs (10 atoms, 108 k-points): from 17 s (bands at 46 k-points) to 23 s (bands at 193 k-points) on 16 vCPUs (AMD EPYC), summing to 59 s.", "BoltzTraP2, band interpolation and Boltzmann transport (10 atoms, 22 bands, 256 irreducible k-points): 20 s on 4 vCPUs (AMD EPYC).", "BoltzTraP2, band interpolation and search for valleys (10 atoms, 22 bands, 256 irreducible k-points): 6 s on 4 vCPUs (AMD EPYC).", "Together these used 17 vCPU-minutes."]}}